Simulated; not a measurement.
{"formula": "TiBr3", "space_group": "P-1", "property": "magnetic ordering temperature, exchange couplings and magnons", "method": {"name": "r²SCAN+U+rVV10 (U = 1.4 eV on Ti) fit to collinear orders' energies, with a classical Monte Carlo", "program": "The DFT code and UppASD 6.0.2", "known_error": "On oxides and fluorides with a U it was mostly too low, and came within a quarter of the measured ordering temperature for 7 of 9 in our first test but only 1 of 11 in a second, where it gave 0.1 to 2 times the measured one, and it was far too high for a ferromagnetic iodide."}, "notes": ["These values belong to the calculated collinear order, which may well not be the real one, and another order would have others.", "The couplings are from the energies of collinear orders, with the relaxed crystal held. 16 runs were made, in cells of up to 16 atoms. The k-meshes have 24 to 48 points.", "The Curie–Weiss temperature is much rougher than an ordering temperature, and can have the wrong sign where couplings compete.", "A coupling's neighbours are the number of such pairs that an atom of its first site has, on average.", "With the same couplings, quantum spins S would have mean-field and Curie–Weiss temperatures (S + 1)/S times as large as these classical ones.", "With a U the couplings and magnons may still be too strong. Classical spins order too low, which can hide that in the temperature.", "The remaining notes are on the crystal's structure and ground state.", "In our tests on five chlorides and bromides, the gap in r²SCAN with a U was up to 1.5 eV too narrow.", "r²SCAN+U+rVV10 can choose the wrong magnetic order, or give one to a crystal that really has none.", "A U can give moments to a compound with one d electron that really has none, as it does the metal SrVO₃, and VO₂, whose ions really pair.", "With a U, an order of the d orbitals can distort a crystal far more than it really does."], "caution": "The crystal's structure or ground state is in some doubt; see the notes after the results.", "structure": {"cell": {"a": 6.449, "b": 6.59, "c": 7.203, "alpha": 90.98, "beta": 116.03, "gamma": 119.29}, "sites": [["Ti", "2i", 0.1632, 0.3258, 0.0007], ["Br", "2i", 0.014, 0.4308, 0.2409], ["Br", "2i", 0.3105, 0.0794, 0.2406], ["Br", "2i", 0.3351, 0.2698, 0.7589]], "relaxed_in": "r²SCAN+U+rVV10 (U = 1.4 eV on Ti)", "starting_structure": "a measured one from the Crystallography Open Database"}, "values": {"curie_temperature_K": 8.5, "mean_field_temperature_K": 15, "curie_weiss_temperature_K": 15, "model_keeps_the_order": true, "magnon_bandwidth_meV": 12, "spin_wave_stiffness_meV_Å2": 17, "exchange_stiffness_pJ_per_m": 0.06, "mean_spins_with_what_they_induce_μB": {"Ti": 1.0}, "chief_couplings": [{"pair": "Ti–Ti", "distance_Å": 3.74, "neighbours": 1, "J_meV": 1.24}, {"pair": "Ti–Ti", "distance_Å": 3.8, "neighbours": 1, "J_meV": 0.8}, {"pair": "Ti–Ti", "distance_Å": 3.8, "neighbours": 1, "J_meV": 0.79}, {"pair": "Ti–Ti", "distance_Å": 6.17, "neighbours": 1, "J_meV": 0.09}, {"pair": "Ti–Ti", "distance_Å": 6.45, "neighbours": 2, "J_meV": 0.16}, {"pair": "Ti–Ti", "distance_Å": 6.59, "neighbours": 2, "J_meV": 0.14}, {"pair": "Ti–Ti", "distance_Å": 6.59, "neighbours": 2, "J_meV": 0.13}]}, "ground_state": {"method": "r²SCAN+U+rVV10", "program": "dft", "energy_above_hull_meV_per_atom": 0, "magnetic_order": "ferromagnetic", "kind_of_order_is_decided_in_this_method": false}, "notes_on_the_results": {"notes": ["They are fitted to E = −Σ J e·e over pairs of unit vectors, so a positive J favours parallel spins. There are 7 couplings, out to 6.6 Å, which take in those of longer bonds. The fit misses the energies by 0.01 meV per spin, where those energies span 2.9 meV per spin.", "All of one atom's couplings add up to: Ti +3.78 meV.", "In the model this order is stable against every small turn, so no spiral, canting or other order lies lower.", "The magnons are from linear spin-wave theory without anisotropy. Their stiffness is the geometric mean of three principal values that run from 3.4 to 41 meV Å².", "The remaining notes are on the crystal's structure and ground state.", "The crystal's relaxation began in space group R-3 with 8 atoms in the primitive cell, and didn't keep that symmetry.", "The magnetic order is undecided, since the lowest states are too close to rank with confidence.", "The gap depends on the order: in r²SCAN+U+rVV10 and on the same k-points, another state, with opposed spins and no net moment, has a gap that is 0.09 eV wider."]}, "run_times": {"this_property": ["r²SCAN+U+rVV10 single point, 2 runs (8 atoms, 48 k-points, spin-polarised): 15 to 34 s each on 4 vCPUs (AMD EPYC).", "r²SCAN+U+rVV10 single point, 14 runs (16 atoms, 24 k-points, spin-polarised): 8 to 16 s each on 16 vCPUs (AMD EPYC), summing to 2.7 min.", "UppASD, classical Heisenberg Monte Carlo temperature scan with the model's ground state and spin waves (2 spins and 10 couplings per cell, supercells of some thousands of spins): 21 s on 16 vCPUs (AMD EPYC).", "Together these used 52 vCPU-minutes."]}}